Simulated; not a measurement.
{"formula": "Ca4Bi6O13", "space_group": "Amm2", "property": "refractive index and optical absorption", "method": {"name": "r²SCAN by independent particles, moved to HSE06's gap, without excitons, local fields, phonons or spin–orbit coupling", "program": "dft", "known_error": "In our tests on 54 crystals with direct gaps over 1.2 eV, it missed the refractive index measured below the gap by 3% on average, while Abbe numbers were about a quarter too high, and absorption near the edge was often only half the measured."}, "notes": ["If p, d or f levels of Bi form a band edge, spin–orbit coupling mixes them, which can brighten a weak or forbidden transition, though not one that parity forbids, and can shrink the spread between polarisations.", "The onsets share the error of HSE06's gap. In our tests on 150 semiconductors to which it gave 1 to 4 eV, HSE06 missed the measured gap by 0.3 eV on average, and was up to about 1 eV too narrow in ionic ones.", "The remaining notes are on the crystal's structure and ground state.", "With spin–orbit coupling a gap in r²SCAN is usually too narrow, so it needn't be nearer the real one than the gap without."], "caution": "Some of these results are doubtful; see the notes after them.", "structure": {"cell": {"a": 7.229, "b": 17.476, "c": 5.935}, "sites": [["Ca", "8f", 0.2469, 0.2147, 0], ["Bi", "4c", 0.2722, 0, 0.0705], ["Bi", "4d", 0, 0.1118, 0.5495], ["Bi", "4e", 0.5, 0.1137, 0.5578], ["O", "2a", 0, 0, 0.1677], ["O", "4d", 0, 0.217, 0.7157], ["O", "4e", 0.5, 0.2203, 0.7059], ["O", "8f", 0.2432, 0.1536, 0.3559], ["O", "8f", 0.267, 0.0895, 0.84]], "relaxed_in": "r²SCAN", "starting_structure": "a calculated one from the Alexandria database"}, "values": {"refractive_index_at_long_wavelengths": 2.22, "electronic_permittivity": 4.92, "refractive_index_at_589_nm": 2.32, "refractive_index_at_589_nm_by_polarisation": {"along a": 2.43, "along b": 2.28, "along c": 2.26}, "birefringence_at_long_wavelengths": 0.124, "birefringence_at_589_nm": 0.163, "abbe_number": 14, "onset_of_direct_absorption_at_1_per_μm_eV": 3.21, "onset_above_band_gap_eV": 0.31, "onset_of_direct_absorption_at_10_per_μm_eV": 3.49, "direct_absorption_at_589_nm_per_μm": 0, "efficiency_of_an_ideal_solar_cell_0.5_μm_thick_by_direct_absorption_percent": 2.6}, "ground_state": {"method": "r²SCAN", "program": "dft", "energy_above_hull_meV_per_atom": 4, "magnetic_order": "none"}, "notes_on_the_results": {"notes": ["Every transition is moved up by 0.63 eV, which makes the least direct gap 2.90 eV, as in HSE06. That is also its band gap.", "The transition across r²SCAN's least direct gap, at Γ, is weak: its Kane energy 2|p|²/m is 0.01 eV, as a mean over polarisations (0.00 along a, 0.04 along b and 0.00 along c). The first transition at that point whose mean Kane energy is 1 eV or more lies 0.31 eV higher.", "Direct absorption that is under 1 per μm, but can still matter in a thick piece, begins at the least direct gap of 2.90 eV.", "Some polarisation reaches 1 per μm at 3.20 eV, and at 3.53 eV all of them do, a spread of 0.33 eV. By axis, it is first reached at 3.20 eV along a, 3.24 eV along b and 3.53 eV along c.", "Up to 10 eV, the mean ε₂, smoothed, has peaks of 2.9 at 4.3 eV and 6.7 at 5.7 eV.", "Sunlight (AM1.5G) offers 2.5 mA/cm² above the band gap of 2.90 eV, of which a film 500 nm thick on a mirror, with no reflection at its front, absorbs 1.1. With only the radiative loss of a perfect absorber with that gap, a film's efficiency would be 2.6%.", "Spin–orbit coupling, which is left out, narrows the band gap by 0.11 eV, and may move the onsets by as much.", "The remaining notes are on the crystal's structure and ground state.", "Without spin–orbit coupling, a wide gap in r²SCAN of an oxide of Bi is typically within about 10% of the measured edge of absorption."]}, "run_times": {"this_property": ["HSE06 single point with band energies (23 atoms, 36 k-points, bands at 5 k-points): 2.4 min on 16 vCPUs (Intel Xeon).", "r²SCAN single point with independent-particle optics, 2 runs (23 atoms, 48 k-points): 82 s (1 k-point for the optics, 55 empty bands) and 16 min (97 empty bands) on 4 vCPUs (AMD EPYC).", "Together these used 1.8 vCPU-hours."]}}